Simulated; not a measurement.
{"material": "amorphous Si₆₈Al₃₂ oxide", "nominal_atomic_percent": {"Al": 11.27, "O": 64.79, "Si": 23.94}, "how_its_cells_were_made": "The learned potential PET-MAD-S 1.6 cooled 6 melts of about 100 atoms (starting temperature 4000 to 4500 K) at 89 to 98 K/ps, with its pressure corrected to DFT's, to 45% of their starting temperature, and then to 300 K in a few ps. VASP, in r²SCAN+rVV10 without spin, then relaxed each glass's atoms and volume at 0 K. Springs kept the hot anions from pairing. So fast a quench leaves more disorder than a real glass has, and the composition may really crystallise or unmix.", "cell": "Number 4 of 6. One cell's values scatter about the glass's.", "atoms_in_the_cell": {"Al": 12, "O": 66, "Si": 24}, "structure": {"method": "A learned potential's quench, last relaxed in r²SCAN+rVV10 by our DFT code.", "cubic_cell_side_angstrom": 11.481, "positions_angstrom": {"Al": [[2.69, 8.17, 7.52], [6.38, 1.14, 2.26], [9.31, 2.69, 1.0], [7.32, 8.68, 10.28], [4.18, 1.41, 4.96], [0.05, 3.92, 2.03], [0.98, 8.39, 4.55], [9.85, 9.66, 9.14], [10.44, 8.94, 2.87], [1.26, 6.94, 2.21], [9.64, 5.87, 2.21], [0.28, 7.63, 9.22]], "O": [[9.7, 4.05, 2.07], [10.52, 3.38, 5.14], [2.1, 1.79, 10.92], [6.06, 10.03, 7.5], [11.38, 7.67, 10.98], [0.9, 10.98, 7.14], [5.85, 9.85, 4.93], [5.94, 7.67, 6.49], [5.71, 4.13, 6.13], [10.4, 8.24, 8.39], [0.69, 5.99, 8.87], [9.75, 7.83, 1.69], [5.72, 0.94, 5.75], [7.25, 5.54, 10.3], [6.27, 1.53, 10.67], [1.27, 10.04, 4.79], [6.25, 11.29, 1.15], [6.5, 10.37, 10.11], [11.46, 5.72, 2.24], [4.17, 0.03, 10.98], [3.79, 3.06, 4.72], [0.34, 3.52, 9.89], [10.42, 5.93, 5.93], [3.69, 5.66, 5.44], [11.23, 10.67, 9.53], [4.02, 4.22, 1.26], [0.62, 2.8, 3.2], [9.9, 1.32, 3.82], [8.53, 10.57, 8.53], [2.91, 4.91, 10.37], [6.35, 5.39, 1.26], [7.23, 5.65, 7.54], [5.31, 4.84, 3.56], [9.74, 5.1, 9.35], [8.64, 3.46, 11.11], [6.57, 0.88, 8.28], [1.46, 3.97, 0.77], [6.14, 2.82, 2.04], [0.66, 8.56, 2.64], [3.77, 9.14, 6.61], [9.61, 10.42, 2.72], [9.31, 6.07, 0.24], [4.67, 5.06, 8.35], [11.19, 3.95, 7.51], [2.35, 11.37, 9.19], [7.37, 7.99, 8.7], [8.48, 1.28, 1.69], [9.06, 8.85, 10.72], [4.19, 1.9, 9.17], [2.46, 6.39, 1.13], [4.85, 6.38, 10.7], [8.47, 7.58, 6.17], [6.78, 7.79, 0.15], [1.51, 8.92, 8.64], [10.57, 8.19, 4.57], [1.85, 6.86, 3.9], [7.45, 0.24, 3.67], [2.97, 0.41, 5.61], [6.47, 3.35, 8.61], [0.53, 1.13, 5.24], [1.24, 4.82, 5.55], [8.95, 6.33, 3.75], [1.71, 7.44, 6.19], [5.04, 0.61, 3.45], [3.27, 7.12, 8.73], [11.09, 2.41, 0.67]], "Si": [[1.47, 11.37, 5.67], [2.17, 6.1, 5.32], [6.07, 11.4, 4.58], [5.78, 0.05, 11.16], [3.19, 0.94, 10.05], [6.03, 4.58, 7.64], [2.81, 4.97, 0.51], [11.26, 4.69, 8.92], [11.19, 4.53, 6.02], [5.46, 4.27, 2.05], [9.52, 6.98, 5.11], [1.08, 10.54, 8.65], [6.98, 10.85, 8.48], [6.29, 6.28, 11.39], [0.88, 2.8, 11.2], [4.63, 4.39, 4.96], [3.9, 5.88, 9.48], [9.9, 7.68, 0.07], [5.34, 9.17, 6.35], [5.84, 2.0, 9.16], [7.31, 7.25, 7.27], [8.98, 0.37, 2.97], [8.72, 4.94, 10.57], [11.19, 2.14, 4.34]]}}, "density": {"method": "The volume that VASP's r²SCAN+rVV10 gave after the learned potential's quench.", "known_error": "It was 4% from the measured density (root mean square) in 45 oxide glasses and dense films.", "g_per_cm3": 2.25}, "thermal_conductivity": {"method": "Calculated by the harmonic theory of Allen and Feldman, in r²SCAN+rVV10 without spin, by our plane-wave PAW DFT code. That relaxed the cell's atoms again at its volume, to 0.003 eV/Å, and found its force constants by perturbation theory, at 500 eV and Γ. They were interpolated to 4×4×4 wavevectors, with the long-ranged forces of the Born charges. A mode's diffusivity sums its couplings to the others by the heat flux, and we gave that sum's delta function a Gaussian's standard deviation of 1.5 meV, which is four spacings of the lower half of the modes. The modes have Bose–Einstein statistics, and the structure is frozen at every temperature. Anharmonicity, the long free paths of sound waves, any electrons' heat and a film's interfaces are left out.", "known_error": "It usually reads low, and it failed its check on films. For about 55 bulk oxide glasses at room temperature, it gave a median 0.8 of the measured value, and 0.65 to 1.1 for eight in ten. About a quarter of those were measured as diffusivities, which we multiplied by our own heat capacities. For 19 oxide and nitride films the median was 0.8 too, but that range was 0.5 to 1.6, and it predicted the changes between one laboratory's films no better than assuming none. In–Zn and In–Ga–Zn oxides read 0.45 to 0.75, and no oxide of Hf or Zr could be checked. Other temperatures are nearly unchecked, and the cold values can be much lower still, as Si₃N₄'s was at 100 K.", "at_300_k_w_per_m_k": 0.908, "along_x_y_and_z_at_300_k_w_per_m_k": [0.848, 0.961, 0.916], "by_temperature_w_per_m_k": {"100 K": 0.449, "150 K": 0.626, "200 K": 0.751, "250 K": 0.841, "300 K": 0.908, "400 K": 0.999, "500 K": 1.06, "600 K": 1.09}}, "dielectric_response": {"method": "Perturbation theory in r²SCAN+rVV10 by our DFT code, on a shifted 2×2×2 mesh, with the ions' part from the harmonic modes at Γ. One soft mode can dominate that part in a cell.", "known_error": "These weren't themselves checked against measurements. In 356 oxide cells both constants were a median 2% above those of a method in VASP, whose static constant erred by about 25% against measured oxides. That one was 1.6 to 1.8 times too high for five of nine films with much La or Zr, and only 0.4 to 0.6 of the four highest measured constants, those of Nb₂O₅, SrTa₂O₆, LaLuO₃ and a bismuth borate.", "electronic_dielectric_constant": 2.19, "static_dielectric_constant": 4.41, "mean_born_charges_e": {"Al": 2.61, "O": -1.63, "Si": 3.17}}, "run_times": ["r²SCAN+rVV10 relaxation, perturbation theory with a field and Allen–Feldman sums in our DFT code (102 atoms): 482 s on 16 vCPUs (AMD EPYC)."]}